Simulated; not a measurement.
{"formula": "CrCoRh4Ga2", "space_group": "P4/mmm", "property": "relaxed structure and formation energy", "method": {"name": "r²SCAN", "program": "dft", "known_error": "On magnetic metals in our tests, it missed measured formation enthalpies by 0.08 eV per atom and volumes by 2% on average. Its competing phases and elements may have used any of our builds. Put on one zero, their energies agreed within 0.13 meV per atom in nine of ten, but about one magnetic run in fifty ended in another state."}, "notes": ["A learned potential took the relaxation's first steps, and DFT finished it. No distortion of lower symmetry was looked for, except any that an order of spins or orbitals brings, so the crystal may be unstable against one.", "The hull is built from a list of measured and predicted phases of these elements, in the same method. Most of those were relaxed by a learned potential and then loosely by DFT, which in a few left the potential's cell as it was.", "In our tests the cohesive energies of 22 transition metals missed by 0.4 eV per atom on average, and a compound carries its elements' errors in proportion.", "The states at the Fermi level are averaged over about 0.1 eV.", "A label such as Ga1 counts that element's sites, in the structure's order.", "Our list of phases has no other structure of this formula, so none was compared.", "r²SCAN puts the magnetic metals Cr, Fe and Co too low in energy beside many of their compounds, so one that has been made can seem unstable, most of all where that element is among its competing phases. In our tests, the formation energies of CoSb, Co₂P, Zr₂Co, HfCo₂, FeGe, FeSi and Cr₃Si lay about 0.1 to 0.2 eV per atom above measured ones, but those of Pt's alloys with Cr or Fe (CrPt₃, FePt, FePt₃ and Fe₃Pt) lay about as far below.", "r²SCAN can give a metal moments that are too large, or that the real one lacks, and can choose the wrong order."], "values": {"formation_energy_eV_per_atom": -0.441, "energy_above_hull_meV_per_atom": 10, "cohesive_energy_eV_per_atom": 4.9, "band_gap_eV": 0.0, "states_at_fermi_level_per_eV_per_atom": 0.39, "unenhanced_sommerfeld_coefficient_mJ_per_K2_per_mol_of_atoms": 0.92, "density_g_per_cm3": 10.33, "volume_Å3_per_atom": 13.3, "magnetic_order": "ferromagnetic", "kind_of_order_is_decided_in_this_method": true, "net_moment_μB_per_formula_unit": 5.14, "dimensions_of_bonding": 3, "is_polar": false, "nearest_neighbours_Å": {"Cr–Rh": 2.58, "Rh–Ga": 2.58, "Co–Rh": 2.59}, "neighbours": {"Cr": "8 Rh at 2.58 Å and 6 Ga (4 at 2.98 and 2 at 3.00 Å)", "Co": "8 Rh at 2.59 Å and 6 Ga (4 at 2.98 and 2 at 3.00 Å)", "Rh": "2 Cr at 2.58 Å, 4 Ga (2 at 2.58 and 2 at 2.59 Å), 2 Co at 2.59 Å and 6 Rh (4 at 2.98, 1 at 2.99 and 1 at 3.01 Å)", "Ga1": "8 Rh at 2.59 Å, 4 Co at 2.98 Å and 2 Cr at 3.00 Å", "Ga2": "8 Rh at 2.58 Å, 4 Cr at 2.98 Å and 2 Co at 3.00 Å"}, "lowest_mixture_of_other_formulas": [{"formula": "CrRh4Ga3", "space_group": "R-3m", "share_of_atoms": 0.667, "formation_energy_eV_per_atom": -0.633, "structure_is_by_analogy": true}, {"formula": "CrRh3", "space_group": "Pm-3m", "share_of_atoms": 0.167, "formation_energy_eV_per_atom": -0.155, "structure_is_from": "the Materials Project"}, {"formula": "Co7Rh6", "space_group": "R-3m", "share_of_atoms": 0.09, "formation_energy_eV_per_atom": -0.029, "structure_is_from": "our own calculations"}, {"formula": "Co", "share_of_atoms": 0.076}], "energy_above_that_mixture_meV_per_atom": 10}, "structure": {"cell": {"a": 4.212, "c": 5.997}, "sites": [["Cr", "1a", 0, 0, 0], ["Co", "1d", 0.5, 0.5, 0.5], ["Rh", "4i", 0, 0.5, 0.2492], ["Ga", "1b", 0, 0, 0.5], ["Ga", "1c", 0.5, 0.5, 0]], "relaxed_in": "r²SCAN", "before_relaxation": {"source": "a calculated one from the Open Quantum Materials Database", "space_group": "P4/mmm", "cell": {"a": 4.258, "c": 6.039}, "sites": [["Cr", "1a", 0, 0, 0], ["Co", "1d", 0.5, 0.5, 0.5], ["Rh", "4i", 0, 0.5, 0.2508], ["Ga", "1b", 0, 0, 0.5], ["Ga", "1c", 0.5, 0.5, 0]]}}, "notes_on_the_results": {"notes": ["The formation energy is relative to antiferromagnetic bcc Cr, ferromagnetic fcc Co (lower in r²SCAN than its usual form), fcc Rh and α-Ga."]}, "run_times": {"relaxation_and_ground_state": ["The learned potential PET-OMat, first guess at the structure, which DFT may not use (8 atoms): 10 s on 4 vCPUs (AMD EPYC).", "r²SCAN single point, 12 runs: from 10 s (8 atoms, 392 k-points, light settings) to 62 s (16 atoms, 196 k-points, spin-polarised, light settings) on 4 vCPUs (AMD EPYC), summing to 4.5 min.", "r²SCAN single point, 8 runs (spin-polarised): from 13 s (32 atoms, 100 k-points, light settings) to 73 s (32 atoms, 216 k-points, light settings) on 16 vCPUs (AMD EPYC), summing to 3.5 min.", "r²SCAN relaxation, 3 runs (spin-polarised): from 15 s (8 atoms, 384 k-points, 7 steps) to 25 s (16 atoms, 196 k-points, 4 steps) on 16 vCPUs (AMD EPYC), summing to 59 s.", "r²SCAN single point with band energies (8 atoms, 864 k-points, bands at 207 k-points, spin-polarised): 14 s on 16 vCPUs (AMD EPYC).", "Together these used 95 vCPU-minutes."]}}